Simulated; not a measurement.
{"subject": "Diffusion of one Ir adatom on Al(111)", "series": ["Adatoms on Al(111), in which the adatom changes", "Ir adatoms on metals' close-packed faces, in which the substrate's metal changes"], "substrate": "The cell has Al₆₄ and one adatom, in 11.28 × 11.28 Å at 60°, and is 22.4 Å high. It was cut from the fcc crystal (a = 3.990 Å in r²SCAN+rVV10), with close-packed rows along x, and its lowest 32 atoms are held. The clean slab was relaxed in each semilocal method, also from one random shake, which found nothing lower by over 0.02 eV. No other reconstruction was tried, whatever the real face does.", "method": {"r²SCAN+rVV10": "Plane-wave PAW in the DFT code, with a cutoff of 570 eV (the middle of a smooth one), 3 × 3 k-points centred on Γ, Gaussian smearing of 0.15 eV extrapolated to zero, and a dipole correction. Sites and saddles were run without spin, unless a test of each found a lower magnetic state. Each site and saddle is converged to 0.03 eV/Å on DFT's own forces, and each saddle's DFT curvature along its path is negative or nearly zero, unless a doubt says otherwise. Forces had an SCF tolerance of 1e-6 eV an atom, which is looser than the default. Each energy had the default, and the program's search for lower electronic states.", "PBEsol": "Converged in the same way at its own lattice constant (+0.6%), with a cutoff of 420 eV. Its points began at r²SCAN+rVV10's, and it had no search of its own for other sites or paths.", "RPBE": "Converged in the same way at its own lattice constant (+1.9%), with a cutoff of 420 eV. Its points began at r²SCAN+rVV10's, and it had no search of its own for other sites or paths.", "search": "The learned potential PET-MAD-S v1.6.0, corrected to this case's 39 r²SCAN+rVV10 points, proposed the structures. From 6 unlike places it found 3 sites and traced 4 paths between sites, and 6 exchanges with one surface atom, of which DFT followed the lowest if it came within about 0.6 eV of the hops. Every energy here is DFT's, but which sites a saddle joins, and the stability of each point in other directions, rest on that corrected potential.", "left_out": "The energies have no zero-point or thermal part, and no spin–orbit coupling. The cell is neutral, and the surface has no defects but those named."}, "known_errors": ["Against 87 measured barriers on flat faces, mostly of metals, r²SCAN+rVV10's median error is 26% (0.08 eV), more often too high than too low, which misses our mark of 20%. Between cases that share an adatom or a substrate and differ by over 0.1 eV, it has the right order in 169 of 186 pairs, with a mean error of 47% of the mean difference. The measurements have errors too, and those of different laboratories sometimes differ severalfold. On the 67 that all three have, the median errors are 25% in r²SCAN+rVV10, 26% in PBEsol and 19% in RPBE.", "Against 26 measured adsorption energies of metal atoms, nearly all on metals, r²SCAN+rVV10's median error is 26% (0.53 eV; always guessing the measured median gives 15%), and it binds too strongly in 21. That misses our mark of 10%.", "A harder search from other starts, begun on another potential, was made for 24 random cases of this sort. It changed none of 31 barriers by over 0.03 eV, and 2 more had a value in only one of the searches. Rearranged structures are only met by chance, and it met one over 0.1 eV below the usual search's lowest in 1 of those cases. In one its lowest site was 1.6 eV (20%) higher.", "In 15 random cases on flat metals, two more layers with a finer k-mesh and more vacuum changed barriers by a mean of 0.01 eV (2% of their mean size) and at most 0.03 eV, and adsorption energies by a mean of 0.04 eV (1% or less of their mean size) and at most 0.14 eV. In 1 case the larger cell gave no barrier. In one more the two cells' lowest sites were unlike structures, 2.8 eV apart.", "In 11 random cases on flat metals, a wider cell changed barriers by a mean of 0.01 eV (3% of their mean size) and at most 0.07 eV, and adsorption energies by a mean of 0.04 eV (1% of their mean size) and at most 0.11 eV. In one more the two cells' lowest sites were unlike structures, 1.1 eV apart."], "meanings": "An adsorption energy is from the clean slab and the free atom, and is negative where the atom binds. A barrier for hopping is the highest saddle on the lowest route that was found from the adatom's lowest site to a copy of it, less that site's energy. A structure counts as rearranged, and not as a site, if an atom of the slab has left its place, or if the adatom lies over 2 Å below where it would touch the slab from above (by covalent radii). In an exchange the adatom takes a surface atom's place, and that atom becomes the adatom. Its barrier also counts from the lowest site.", "doubts": ["Some of these results are doubtful; see the notes after them."], "energies_eV": {"barrier for hopping, in the easiest direction": {"r²SCAN+rVV10": 0.188, "PBEsol": 0.244, "RPBE": 0.186}, "barrier for exchange with a surface atom": {"r²SCAN+rVV10": 0.259, "PBEsol": 0.19, "RPBE": 0.226}, "adsorption energy": {"r²SCAN+rVV10": -6.72, "PBEsol": -7.561, "RPBE": -6.231}, "energy after an exchange, from the adatom's lowest site": {"r²SCAN+rVV10": -1.824}, "adsorption energy in the rearranged structure": {"r²SCAN+rVV10": -8.39}}, "agreement_between_methods": ["The barrier for hopping spans 0.058 eV among these 3 methods, or 28% of their mean size.", "The adsorption energy spans 1.330 eV among these 3 methods, or 19% of their mean size.", "Of the easiest hop and exchange, the easiest hop is lower in r²SCAN+rVV10 and RPBE, while exchange is lower in PBEsol.", "They agree on the sign of each energy that more than one of them gives."], "rates_per_second": {"about": "At 25, 100, 250 and 400 °C, for crossing one copy of that saddle from the site that its barrier counts from, by transition-state theory with no tunnelling or recrossing. The prefactors haven't been checked against measurements, and an error of 0.1 eV in a barrier changes a rate 49-fold at 25 °C and 5.6-fold at 400 °C.", "hopping, in the easiest direction": {"prefactor": "6.2e12, 7.8e12, 1.1e13, 1.4e13 (assumed to be kT/h, so these rates may be tenfold off or more)", "r²SCAN+rVV10": "4.1e9, 2.2e10, 1.7e11, 5.5e11", "PBEsol": "4.7e8, 3.9e9, 4.9e10, 2.1e11", "RPBE": "4.5e9, 2.4e10, 1.8e11, 5.7e11", "fastest_over_slowest": "9.6, 6.1, 3.6, 2.7"}, "exchange with a surface atom": {"prefactor": "6.2e12, 7.8e12, 1.1e13, 1.4e13 (assumed to be kT/h, so these rates may be tenfold off or more)", "r²SCAN+rVV10": "2.6e8, 2.5e9, 3.5e10, 1.6e11", "PBEsol": "3.8e9, 2.1e10, 1.6e11, 5.3e11", "RPBE": "9.4e8, 6.9e9, 7.2e10, 2.9e11", "fastest_over_slowest": "15, 8.5, 4.6, 3.3"}}, "routes_in_r²SCAN+rVV10": {"barrier for hopping, in the easiest direction": "Routes of this height span the whole plane. On the corrected potential one of them has 4 moves, of 0.9, 0.9, 0.7 and 0.8 Å, and advances by (-2.8, 0.0) Å.", "barrier for exchange with a surface atom": "On the corrected potential the Al atom that is pushed out ends 1.7 Å from where the adatom was."}, "sites_and_saddles_in_r²SCAN+rVV10": {"lowest site": {"place": "a bridge", "nearest_neighbours_A": "2 Al at 2.30, 1 Al at 2.50, 1 Al at 2.52", "height_over_the_clean_slab's_outermost_atom_A": 1.44, "most_displaced_atom_of_the_slab": "Al, by 0.40 Å", "adatom's_Hirshfeld_moment_muB": 0.0, "change_in_the_work_function_eV": 0.08, "atoms_around_the_adatom_A": "Ir 0.00 0.00 0.00; Al 1.72 0.06 -1.52; Al -1.72 0.06 -1.52; Al 0.00 -2.20 -1.18; Al 0.00 2.26 -1.11; Al 0.00 -0.76 -3.75; Al 2.90 -2.45 -1.44; Al -2.90 -2.45 -1.44; Al -2.89 2.54 -1.45; Al 2.89 2.54 -1.45"}, "saddle of the hop": {"energy_over_the_lowest_site_eV": 0.188, "place": "an fcc hollow (above no atom of the second layer)", "nearest_neighbours_A": "2 Al at 2.31, 1 Al at 2.34", "height_over_the_clean_slab's_outermost_atom_A": 1.57, "most_displaced_atom_of_the_slab": "Al, by 0.17 Å", "adatom's_Hirshfeld_moment_muB": 0.0, "change_in_the_work_function_eV": 0.03, "adatom's_rough_share_of_the_motion_along_the_path": 0.42, "atoms_around_the_adatom_A": "Ir 0.00 0.00 0.00; Al -1.57 -0.68 -1.55; Al 1.57 -0.68 -1.55; Al 0.00 1.87 -1.41; Al 0.00 -3.03 -1.50; Al -2.86 1.83 -1.58; Al 2.86 1.83 -1.58; Al 0.00 -1.46 -3.86"}, "saddle of the exchange": {"energy_over_the_lowest_site_eV": 0.259, "nearest_neighbours_A": "2 Al at 2.27, 1 Al at 2.36, 1 Al at 2.70", "height_over_the_clean_slab's_outermost_atom_A": 1.05, "most_displaced_atom_of_the_slab": "Al, by 0.51 Å", "adatom's_Hirshfeld_moment_muB": 0.0, "change_in_the_work_function_eV": 0.12, "adatom's_rough_share_of_the_motion_along_the_path": 0.29, "atoms_around_the_adatom_A": "Ir 0.00 0.00 0.00; Al -1.46 1.34 -1.11; Al 0.43 -1.94 -1.10; Al 1.91 1.10 -0.85; Al -2.24 -1.29 -0.80; Al 0.28 0.16 -2.97; Al 0.32 3.50 -1.02; Al 3.20 -1.48 -1.02"}, "end of the exchange": {"energy_over_the_lowest_site_eV": -1.824, "nearest_neighbours_A": "1 Al at 2.43, 2 Al at 2.44, 2 Al at 2.46, 2 Al at 2.68, 1 Al at 2.71", "height_over_the_clean_slab's_outermost_atom_A": -0.49, "most_displaced_atom_of_the_slab": "Al, by 1.56 Å, with its neighbours 1 Ir at 2.43, 2 Al at 2.60 Å", "place": "in the place of the atom that it pushed out", "adatom's_Hirshfeld_moment_muB": 0.0, "change_in_the_work_function_eV": -0.01, "atoms_around_the_adatom_A": "Ir 0.00 0.00 0.00; Al 1.43 -0.82 1.78; Al -2.34 -0.37 0.57; Al -0.85 2.21 0.57; Al -0.79 -1.28 -1.95; Al 0.71 1.32 -1.95; Al -0.52 -2.59 0.47; Al 1.98 1.75 0.47; Al 1.99 -1.15 -1.43; Al -2.11 1.22 -1.79; Al 3.76 -0.49 0.69; Al 2.31 -3.01 0.70; Al 3.53 1.21 -1.82; Al 0.72 -3.66 -1.82; Al -0.74 0.43 -4.11"}, "other site 1": {"energy_over_the_lowest_site_eV": 0.181, "place": "an fcc hollow (above no atom of the second layer)", "nearest_neighbours_A": "3 Al at 2.32", "height_over_the_clean_slab's_outermost_atom_A": 1.58, "most_displaced_atom_of_the_slab": "Al, by 0.15 Å", "adatom's_Hirshfeld_moment_muB": 0.0, "change_in_the_work_function_eV": 0.02, "atoms_around_the_adatom_A": "Ir 0.00 0.00 0.00; Al 0.00 1.76 -1.51; Al -1.52 -0.88 -1.51; Al 1.52 -0.88 -1.51; Al 2.84 1.64 -1.57; Al -2.84 1.64 -1.58; Al 0.00 -3.28 -1.58; Al 1.41 0.81 -3.87; Al -1.41 0.81 -3.87; Al 0.00 -1.63 -3.87"}, "rearranged structure": {"energy_over_the_lowest_site_eV": -1.67, "nearest_neighbours_A": "1 Al at 2.52, 1 Al at 2.54, 1 Al at 2.57, 1 Al at 2.60, 1 Al at 2.62, 1 Al at 2.73, 1 Al at 2.74, 2 Al at 2.80", "height_over_the_clean_slab's_outermost_atom_A": -0.42, "most_displaced_atom_of_the_slab": "Al, by 2.50 Å, with its neighbours 1 Al at 2.58, 1 Ir at 2.60, 1 Al at 2.66, 2 Al at 2.70, 1 Al at 2.82, 1 Al at 2.83 Å", "adatom's_Hirshfeld_moment_muB": 0.0, "change_in_the_work_function_eV": 0.09, "atoms_around_the_adatom_A": "Ir 0.00 0.00 0.00; Al 1.35 -0.83 -1.96; Al -0.07 1.62 -1.95; Al -1.45 -0.84 -1.95; Al -2.57 0.01 0.36; Al 2.60 0.00 0.36; Al 1.29 2.38 0.35; Al 1.29 -2.39 0.36; Al -1.37 -2.41 0.36; Al -1.40 2.40 0.37; Al 2.77 1.65 -1.95; Al -0.07 -3.32 -1.93; Al -2.93 1.64 -1.91"}}, "clean_surface": {"work_function_eV": {"r²SCAN+rVV10": 4.14, "PBEsol": 4.09, "RPBE": 3.94}}, "free_atom": {"moment_muB": {"r²SCAN+rVV10": 3.0, "PBEsol": 3.0, "RPBE": 3.0}}, "notes_on_the_results": {"doubts": ["The search met a structure in which the atom has gone beneath the surface, or displaced or reacted with its atoms, and which is 1.67 eV lower in r²SCAN+rVV10. So any barriers are those of a metastable adatom, and the barrier to that structure, which wasn't calculated, may be lower."]}, "run_times": ["r²SCAN+rVV10 relaxation of a bulk metal in the DFT code (1 atoms): 7 s on 8 vCPUs (AMD EPYC).", "r²SCAN+rVV10 relaxation of a clean slab (64 atoms): 74 s on 16 vCPUs (AMD EPYC).", "search for sites and paths on the learned potential PET-MAD-S v1.6.0 (65 atoms): 653 s on 8 vCPUs (AMD EPYC).", "r²SCAN+rVV10 single points that steer the search in the DFT code, 8 runs (65 atoms): 75 to 313 s each on 16 vCPUs (AMD EPYC, Intel Xeon, Intel Xeon 6975P-C).", "search for sites and paths on the learned potential PET-MAD-S v1.6.0, corrected to the DFT points so far, 7 runs (65 atoms): 364 to 613 s each on 8 vCPUs (AMD EPYC, Intel Xeon).", "r²SCAN+rVV10 points that settle a minimum, and its search for lower states, in the DFT code, 4 runs (65 atoms): 238 to 358 s each on 16 vCPUs (AMD EPYC 9755, Intel Xeon, Intel Xeon 6975P-C).", "r²SCAN+rVV10 points that settle a saddle, and its search for lower states, in the DFT code, 4 runs (65 atoms): 223 to 565 s each on 16 vCPUs (Intel Xeon).", "r²SCAN+rVV10 single point of a clean slab, with the search for lower states, in the DFT code (64 atoms): 110 s on 16 vCPUs (AMD EPYC).", "r²SCAN+rVV10 states of a free atom in the DFT code (1 atoms): 242 s on 8 vCPUs (AMD EPYC).", "PBEsol relaxation of a bulk metal in the DFT code (1 atoms): 5 s on 8 vCPUs (AMD EPYC).", "PBEsol relaxation of a clean slab, 2 runs (64 atoms): 7 to 40 s each on 16 vCPUs (AMD EPYC).", "PBEsol single point of a clean slab, with the search for lower states, in the DFT code (64 atoms): 60 s on 16 vCPUs (AMD EPYC).", "PBEsol states of a free atom in the DFT code (1 atoms): 30 s on 8 vCPUs (AMD EPYC).", "PBEsol points that settle a minimum, and its search for lower states, in the DFT code, 2 runs (65 atoms): 77 to 87 s each on 16 vCPUs (AMD EPYC, Intel Xeon 6975P-C).", "PBEsol points that settle a saddle, and its search for lower states, in the DFT code, 3 runs (65 atoms): 134 to 152 s each on 16 vCPUs (AMD EPYC 9755, Intel Xeon, Intel Xeon 6975P-C).", "RPBE relaxation of a bulk metal in the DFT code (1 atoms): 6 s on 8 vCPUs (AMD EPYC).", "RPBE relaxation of a clean slab, 2 runs (64 atoms): 7 to 44 s each on 16 vCPUs (AMD EPYC).", "RPBE single point of a clean slab, with the search for lower states, in the DFT code (64 atoms): 57 s on 16 vCPUs (AMD EPYC).", "RPBE states of a free atom in the DFT code (1 atoms): 49 s on 8 vCPUs (AMD EPYC).", "RPBE points that settle a minimum, and its search for lower states, in the DFT code, 2 runs (65 atoms): 80 to 154 s each on 16 vCPUs (Intel Xeon, Intel Xeon 6975P-C).", "RPBE points that settle a saddle, and its search for lower states, in the DFT code, 3 runs (65 atoms): 76 to 168 s each on 16 vCPUs (AMD EPYC, Intel Xeon).", "r²SCAN+rVV10 points that settle a saddle, and its search for lower states, in the DFT code (65 atoms): 47 s on one H100.", "PBEsol points that settle a saddle, and its search for lower states, in the DFT code (65 atoms): 35 s on one H100.", "RPBE points that settle a saddle, and its search for lower states, in the DFT code (65 atoms): 60 s on one H100."]}